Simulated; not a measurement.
{"formula": "MgHgSi2P4", "space_group": "I-4", "property": "Seebeck coefficient against doping and temperature", "of": {"carriers": "holes"}, "method": {"name": "Boltzmann equation at a constant relaxation time, on r²SCAN's bands with spin–orbit coupling", "program": "The DFT code and BoltzTraP2 26.3.1"}, "notes": ["BoltzTraP2 interpolated the bands from 465 k-points that symmetry leaves distinct, and misses further points near the edges by about 1 meV.", "Each mass is that of one parabolic band with as many holes and the same conductivity or Seebeck coefficient.", "The values without an axis are for grains of all orientations side by side.", "While one sign of carrier conducts, the coefficient depends on how the relaxation time changes with energy, and not on its length. The second set of values has scattering in proportion to the density of states, which in doped crystals missed measurements by more, nearly always falling short, and sometimes had the wrong sign.", "Doping only moves the Fermi level in the static crystal's bands, which is crude at 10²¹ per cm³. Phonon drag and polarons are left out, and whether the crystal can be so doped or so heated isn't calculated.", "The remaining notes are on the crystal's structure and ground state.", "The gap in r²SCAN is typically 20 to 30% too narrow, by our tests."], "caution": "Some of these results are doubtful; see the notes after them.", "structure": {"cell": {"a": 5.675, "c": 10.427}, "sites": [["Mg", "2a", 0, 0, 0], ["Hg", "2c", 0, 0.5, 0.25], ["Si", "2b", 0, 0, 0.5], ["Si", "2d", 0, 0.5, 0.75], ["P", "8g", 0.2064, 0.7467, 0.6231]], "relaxed_in": "r²SCAN", "starting_structure": "a calculated one from the Open Quantum Materials Database"}, "values": {"net_doping_per_cm3": [1e+18, 1e+19, 1e+20, 1e+21], "seebeck_coefficient_microvolt_per_K": {"300 K": [642, 446, 267, 122], "600 K": [754, 556, 359, 170], "900 K": [790, 592, 393, 196]}, "seebeck_coefficient_with_scattering_by_density_of_states_microvolt_per_K": {"300 K": [480, 288, 129, 65], "600 K": [646, 449, 260, 114], "900 K": [724, 526, 330, 154]}, "seebeck_coefficient_by_axis_microvolt_per_K": {"a": {"300 K": [645, 449, 267, 118], "600 K": [752, 554, 357, 168], "900 K": [789, 591, 392, 196]}, "c": {"300 K": [634, 440, 267, 130], "600 K": [758, 560, 364, 175], "900 K": [792, 594, 395, 197]}}, "conductivity_over_relaxation_time_1e18_per_ohm_m_s": {"300 K": [0.034, 0.33, 3.2, 29], "600 K": [0.027, 0.27, 2.7, 25], "900 K": [0.022, 0.22, 2.2, 20]}, "conductivity_over_relaxation_time_by_axis_1e18_per_ohm_m_s": {"a": {"300 K": [0.035, 0.35, 3.4, 31], "600 K": [0.028, 0.28, 2.8, 26], "900 K": [0.023, 0.23, 2.3, 21]}, "c": {"300 K": [0.03, 0.3, 2.8, 26], "600 K": [0.024, 0.24, 2.4, 22], "900 K": [0.02, 0.2, 2.0, 19]}}, "undoped_seebeck_coefficient_microvolt_per_K": {"900 K": -523}, "undoped_seebeck_coefficient_with_scattering_by_density_of_states_microvolt_per_K": {"900 K": -964}, "undoped_seebeck_coefficient_by_axis_microvolt_per_K": {"a": {"900 K": -569}, "c": {"900 K": -378}}, "undoped_conductivity_over_relaxation_time_1e18_per_ohm_m_s": {"900 K": 0.0002}, "undoped_conductivity_over_relaxation_time_by_axis_1e18_per_ohm_m_s": {"a": {"900 K": 0.00023}, "c": {"900 K": 0.00015}}, "undoped_carriers_of_each_sign_per_cm3": {"900 K": 2400000000000000.0}, "fermi_level_below_the_valence_band_top_eV": {"300 K": [-0.1, -0.04, 0.02, 0.11], "600 K": [-0.3, -0.18, -0.06, 0.08], "900 K": [-0.52, -0.34, -0.16, 0.04]}, "conductivity_mass_in_electron_masses": {"300 K": [0.84, 0.84, 0.87, 0.97], "600 K": [1.0, 1.0, 1.1, 1.1], "900 K": [1.3, 1.3, 1.3, 1.4]}, "seebeck_mass_in_electron_masses": {"300 K": [3.2, 3.2, 3.6, 4.6], "600 K": [3.8, 3.8, 3.8, 3.7], "900 K": [3.3, 3.3, 3.3, 3.1]}, "highest_power_factor_over_relaxation_time_1e10_W_per_m_K2_s": {"300 K": 44, "600 K": 71, "900 K": 78}, "doping_at_that_power_factor_per_cm3": {"300 K": 8e+20, "600 K": 9e+20, "900 K": 1e+21}, "seebeck_coefficient_at_that_power_factor_microvolt_per_K": {"300 K": 136, "600 K": 176, "900 K": 196}, "gap_of_these_bands_eV": 1.79}, "ground_state": {"method": "r²SCAN", "program": "dft", "energy_above_hull_meV_per_atom": 0, "magnetic_order": "none"}, "notes_on_the_results": {"notes": ["The bands have a gap of 1.79 eV, against a gap of 1.80 eV without spin–orbit coupling.", "Within 0.3 eV of their top, the valence bands have maxima at Γ (one valley), at a point near k = (0.62, 0.06, 0.01) (4 valleys, with one spin, 0.01 eV lower), at a point near k = (0.6, 0.07, 0) (4 valleys, with one spin, 0.05 eV lower), at Γ (one valley, 0.13 eV lower) and further off at other points. Here k is in the reciprocal axes of the conventional cell. Valleys with a barrier of under 15 meV between them count as one. Where the coupling parts the spins, a valley that is named for a point may lie beside it.", "The undoped values hang on the gap, and the coefficient above all on the assumption that electrons and holes have the same relaxation time. At 900 K they hold only for a perfect crystal, since a real one's defects can outnumber so few carriers. At 900 K the coefficient can be tens of μV/K off, since the sums count no state over 18 kT from the Fermi level. At 300 and 600 K the gap is too wide for the sums to give them.", "The highest power factor is sought among the dopings of 10¹⁷ to 10²¹ per cm³ that give the coefficient the carriers' own sign, and leave the Fermi level within 0.5 eV of the gap. At 900 K it is still rising at one of those limits."], "on_the_method": {"known_error": "In our only tests with gaps over 1 eV in r²SCAN, on three oxides and TiCoSb, whose gaps reach 2.2 eV, it fell short of all 14 measured coefficients, typically by a third."}}, "run_times": {"this_property": ["r²SCAN+SOC single point with band energies, 3 runs (8 atoms, 4×4×4 k-mesh): from 14 s (bands at 39 k-points) to 43 s (bands at 198 k-points) on 16 vCPUs (AMD EPYC), summing to 83 s.", "BoltzTraP2, band interpolation and Boltzmann transport (8 atoms, 18 bands, 465 irreducible k-points): 7 s on 4 vCPUs (Intel Xeon).", "BoltzTraP2, band interpolation and search for valleys (8 atoms, 18 bands, 465 irreducible k-points): 4 s on 4 vCPUs (Intel Xeon).", "Together these used 23 vCPU-minutes."]}}